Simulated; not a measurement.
{"formula": "ZrRhGa2", "space_group": "Cmcm", "property": "orbital make-up of the electronic states", "method": {"name": "r²SCAN, with Löwdin's projections of the states", "program": "our DFT code", "known_error": "In our tests on 61 crystals, our DFT code and VASP agreed within 0.05 eV on a centre and 1 point on a share nine times in ten, but another choice of orbitals often changes a share by 10 to 60% of itself, and typically moves a centre by 0.1 eV, or by 0.3 for an early metal's d and 0.7 for a metal's p."}, "notes": ["Our DFT code projects the states on free atoms' orbitals, made orthogonal by Löwdin's method, and our own script averages over energy, so counts and shares are approximate.", "A shell's centre is the mean energy of the middle 80% of its filled states, over all its element's atoms, and its marks are the means around their 10% and 90% points. Its count includes its share of the bonds, so a formally empty shell has one too.", "Energies are from the Fermi level, and states are counted down to −12 eV, or −17 for Zr 4d, Ga 4s and Ga 4p. A shell may have gaps between its marks, so its centre is a mean and needn't be a level. Weight in a distant band can pull a mark far out, and the centre too.", "Densities of states are of both spins, and are converged to about 5%, except beside narrow peaks and in dips. Those at the Fermi level are averaged over about 0.1 eV, so beside a steep edge they take in its tail.", "The rest of the states lies in shells that aren't named, such as most elements' outer s, or in no orbital, as between the atoms. Most metals' empty p shells aren't projected on, so their neighbours' counts and shares take in part of that weight."], "structure": {"cell": {"a": 4.218, "b": 9.747, "c": 6.392}, "sites": [["Zr", "4c", 0, 0.0817, 0.25], ["Rh", "4c", 0, 0.7981, 0.25], ["Ga", "8f", 0, 0.3703, 0.0492]], "relaxed_in": "r²SCAN", "starting_structure": "a calculated one from the Alexandria database"}, "values": {"filled_shells": {"Zr 4d": {"electrons_per_atom": 2.9, "centre_eV": -2.15, "lower_mark_eV": -6.0, "upper_mark_eV": -0.3}, "Rh 4d": {"electrons_per_atom": 8.3, "centre_eV": -2.71, "lower_mark_eV": -4.5, "upper_mark_eV": -1.0}, "Ga 4s": {"electrons_per_atom": 1.0, "centre_eV": -7.05, "lower_mark_eV": -9.3, "upper_mark_eV": -2.8}, "Ga 4p": {"electrons_per_atom": 2.3, "centre_eV": -3.2, "lower_mark_eV": -7.3, "upper_mark_eV": -0.6}}, "states_at_the_fermi_level_per_eV_per_atom": 0.43, "mean_states_per_eV_per_atom_in_ranges_from_the_fermi_level": {"−1.5 to 0 eV": 0.69, "−0.3 to 0 eV": 0.59, "0 to 0.3 eV": 0.33, "0 to 1.5 eV": 0.38}, "shares_at_the_fermi_level_percent": {"Zr 4d": 47, "Rh 4d": 24, "Ga 4p": 23, "Ga 4s": 2, "the rest": 4}, "states_at_the_fermi_level_per_eV_per_atom_of_its_element": {"Zr 4d": 0.8, "Rh 4d": 0.42, "Ga 4s": 0.016, "Ga 4p": 0.2}}, "ground_state": {"method": "r²SCAN", "program": "our DFT code", "energy_above_hull_meV_per_atom": 15, "magnetic_order": "none"}, "notes_on_the_results": {"notes": ["Within 1.5 eV of the Fermi level the density of states, per eV and atom and averaged over about 0.1 eV, is highest (0.82) at +1.15 eV. Within 1.5 eV of the Fermi level it is lowest (0.16) at +0.55 eV.", "The remaining notes are on the crystal's structure and ground state.", "The crystal lies 15 meV per atom above another structure of this formula, one built by analogy with a form of ZrCoGa₂, in space group I4mm."]}, "run_times": {"this_property": ["Our DFT code, r²SCAN single point with density of states (8 atoms, 486 k-points, 3,179-point k-mesh for the density of states): 26 s on 16 vCPUs (AMD EPYC)."]}}